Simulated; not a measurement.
{"formula": "RbClO4", "space_group": "F-43m", "property": "spin–orbit splittings at the band edges", "method": {"name": "r²SCAN with spin–orbit coupling", "program": "dft", "known_error": "In our tests on 11 semiconductors with no atom heavier than tellurium, r²SCAN's split-off energies were typically 5% under the measured ones (in Carrier and Wei, arXiv:cond-mat/0403409), while its gaps are usually too narrow, and its spin splittings have had only one test against measurement (Sakano et al., arXiv:1205.3005)."}, "notes": ["The bands, and so the gap, were made self-consistent with spin–orbit coupling, with no atom moved.", "The remaining notes are on the crystal's structure and ground state.", "A real form can lie above another if it is made at high pressure or temperature. DFT can also misrank two forms, as r²SCAN puts rutile above anatase, and hcp Co above bcc.", "The gap in r²SCAN is typically 20 to 30% too narrow, by our tests."], "structure": {"cell": {"a": 7.614}, "sites": [["Rb", "4a", 0, 0, 0], ["Cl", "4b", 0.5, 0.5, 0.5], ["O", "16e", 0.39, 0.39, 0.39]], "relaxed_in": "r²SCAN", "starting_structure": "a calculated one from the Materials Project"}, "values": {"r²SCAN_gap_without_the_coupling_eV": 6.14, "r²SCAN_gap_with_the_coupling_eV": 6.14, "valence_top_at": "Γ", "conduction_bottom_at": "Γ", "valence_spin_splitting_meV": 0, "conduction_spin_splitting_meV": 0, "conduction_spin_splitting_coefficient_α_eV_Å": "under 0.05"}, "ground_state": {"method": "r²SCAN", "program": "dft", "energy_above_hull_meV_per_atom": 53, "magnetic_order": "none"}, "notes_on_the_results": {"notes": ["Without the coupling, neither edge is a threefold level that lies clear of the other bands, so no split-off energy is given.", "Spins at the valence edge: the band's two branches lie within 1 meV of each other. At Γ the level is fourfold, or nearly, so no one linear coefficient describes it.", "Spins at the conduction edge: the band's two branches lie within 1 meV of each other. Near Γ they have no splitting that is linear in k, or one with a coefficient under 0.05 eV Å.", "The remaining notes are on the crystal's structure and ground state.", "Another structure of this formula, a measured one (COD 5910290) in space group Pnma, lies 35 meV per atom below the crystal."]}, "run_times": {"this_property": ["r²SCAN+SOC single point with band energies (6 atoms, 5×5×5 k-mesh, with a search for the band edges over many further k-points): 8 s on 16 vCPUs (AMD EPYC)."]}}